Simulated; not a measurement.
{"subject": "A step of wet etching: the Ge–H bond of GeH(GeH₃)₂–H, attacked in water by F⁻, with 6 further water molecules", "context": "The cluster is a free molecule that stands for one site of germanium, with no lattice to hold it. The etchant is met in ammonium fluoride and buffered HF. Clusters and etchants are crossed systematically, so this needn't be a workable etch, and one step's rate isn't a film's etch rate.", "cluster_smiles": "[GeH3][GeH:1]([GeH3])[H:2]", "etchant_smiles": "[F-:3]", "numbered_atoms": "1 is the centre, 2 leaves it, and 3 or an atom like it attacks. Protons on N, O, S and halogens are free to move, so the names are of the starting forms.", "total_charge": -1, "method": {"search": "A learned potential (OrbMol-v2), with a correction for the solvent that we fitted to DFT, searched at random for the complexes, intermediates and saddles, with protons passing directly or by way of the other molecules. It kept only paths on which the named etchant breaks the named bond, though a water may bind the centre too, and which leave the cluster's other bonds whole. So an attack by another of the molecules, on another bond or on a capping group may be faster. Most of that search ran on a quicker network that we taught to copy the potential, which then refined the lowest. All structures are closed shells, so no path by way of radicals, or of the solid's own electrons and holes, was searched.", "structures_and_vibrations": "B3LYP-D4 in PySCF, in a C-PCM continuum of water with SMD's radii (but at least 2 Å for metals), then converged the lowest candidates, followed each saddle downhill to both its ends by relaxations in short steps, and gave the vibrations, by differences of its forces. Its basis is def2-SVP on H to F, and def2-TZVP on heavier atoms without the main groups' f functions, with diffuse functions on N, chalcogens and halogens. Every structure, vibration and energy here is from DFT or beyond. ", "energies": "Final energies are single points by PySCF, in the def2-TZVPD basis with density fitting, in SMD's continuum of water at 25 °C, with SMD18's radii for Br and I and at least 2 Å for each metal. Elements past Kr have def2's scalar-relativistic core potentials, and there is no other relativity, no spin–orbit coupling and no counterpoise correction. The second continuum is C-PCM, with 1.2 times the van der Waals radii (1.32 Å for H, and at least 2.4 Å for metals) and no surface tensions. The values in a vacuum are on the same structures. There most ions with two or more negative charges don't bind their last electrons, which only the basis holds in. CCSD(T) is a composite estimate of its basis limit in a vacuum, with ωB97M-V's solvation energy added: Hartree–Fock in quadruple zeta, MP2's correlation extrapolated from triple and quadruple zeta (both by PySCF), and Psi4's DLPNO-CCSD(T) less its local MP2 in triple zeta, with its normal cut-offs, but for a tight one on pairs and looser ones on triples. The bases are jun-cc-pV(n+d)Z for H, B to F and Al to Cl, cc-pwCVnZ for the d block, and aug-cc-pwCVnZ less its highest diffuse shell for the heavier p block, with core potentials from Cu on. The d block's outer cores and the heavier p block's d shells are correlated, and other cores are frozen. On 14 small reactions of ours, the local approximation was 0.014 eV (0.6% of their mean size) from canonical CCSD(T) on average, and at most 0.04 eV (3%), and bound every complex a little too weakly.", "charges_and_bond_orders": "Charges, Wiberg's bond orders (both in intrinsic atomic orbitals) and frontier levels are ωB97M-V's in SMD. Atoms are numbered by their lines in that point's own structure, and angles are in degrees.", "free_energies": "A free energy adds to each method's energy the zero-point and thermal terms of a rigid rotor and harmonic oscillator, with Grimme's free-rotor entropy for soft modes, at 1 mol/L. Each state is the lowest arrangement that was found for it, with no symmetry number or entropy of conformers, so values are for one bond. Changes of conformer and of hydrogen bonds, the moves of protons away from an intermediate's centre or within the reactants' and products' complexes, and a metal's uptake of water are all taken to be fast.", "barriers_and_rates": "The barrier is the largest rise in free energy along the path, from the separate reactants, their complex, or any intermediate that is reached before that rise's top. B3LYP-D4, with estimated thermal terms, judges which minima off the path are so reached. But where such a minimum seemed deep enough to raise the barrier, and its way in lay within about 30 kJ/mol of that top, ωB97M-V at 25 °C settles it for all methods. Every method's barrier is along the path that is lowest by ωB97M-V, which needn't be its own lowest. Rates are Eyring's, with no tunnelling or recrossing. The continuum is that of pure water at 25 °C at every temperature, which is a rough stand-in for a hot or concentrated bath, and its own entropy is counted in the energy. Bringing molecules together costs a gas's entropy here, so a barrier from the separate reactants probably grows too fast with temperature, by roughly 15 kJ/mol in 100 K, and these rates give no reliable activation energy."}, "known_errors": "These calculations missed their check against measurements, in every method. On 31 measured rates of molecules in water, ωB97M-V's barriers are 13 kJ/mol (17%) off on average, which is over a hundredfold in rate. It orders 49 of 53 clearly different pairs of molecules' rates rightly, but its differences are about as far off as the measured ones are large. Against 19 etch rates of Si, Ge and their compounds, each taken as one site's barrier, it's 27 kJ/mol (30%) off, and orders only 16 of 21 clear pairs rightly, so it doesn't predict selectivities. Its 22 activation energies are 30 kJ/mol (51%) too low on average. No molecule tested an oxidation, fluoride's attack on Si, or any bond of Si or Ge but Si–O, and nothing tested HfO₂, ZrO₂, a low-k film or any III–V compound but AlN. For bonds of Ge, ωB97M-V rightly makes SiGe slower than Si in TMAH, but with a barrier 40 kJ/mol (46%) too high. That of Ge in H₂O₂ is 57 (83%) too high, which wrongly makes it slower than Si there, though it really etches far faster. In our own tests, three new searches in place of the one, with an earlier and less thorough way of following them up, moved 102 barriers by 4 kJ/mol (6%) on average, 13 of them by over 10, and by at most 26. Converging and vibrating the structures again in a triple-zeta basis on every atom moved 21 smaller cases' barriers by 1.2 kJ/mol (1.4%) on average, and by at most 4. The forces leave out the grid's response. Adding it, on a finer grid, moved 34 structures' free energies by 0.3 kJ/mol on average (0.4% of a typical barrier), and by at most 3.", "separate_reactants": {"about": "The zero of every level is the cluster alone at 1 mol/L, and the etchant together with its waters at 1 mol/L, each in the continuum. The etchant's waters are arranged as in a further search, for forms with fewer hydrogen bonds, whose softer vibrations lower the free energy. ", "cluster": {"centre": "Ge2", "centre's_charge": 0.15, "centre's_neighbours": [{"atoms": "Ge2–H7", "group": "H, which leaves", "length_ang": 1.546, "bond_order": 0.97, "charge": -0.08}, {"atoms": "Ge2–Ge1", "group": "GeH₃", "length_ang": 2.437, "bond_order": 0.99, "charge": 0.28, "angle_from_the_leaving_atom": 110}, {"atoms": "Ge2–Ge3", "group": "GeH₃", "length_ang": 2.437, "bond_order": 0.99, "charge": 0.28, "angle_from_the_leaving_atom": 110}, {"atoms": "Ge2–H8", "group": "H", "length_ang": 1.546, "bond_order": 0.97, "charge": -0.08, "angle_from_the_leaving_atom": 107}], "highest_filled_eV": -9.348, "lowest_empty_eV": 1.337}, "etchant_with_its_waters": {"molecules": "F⁻ + 6 H₂O", "highest_filled_eV": -11.14, "imaginary_modes_counted_as_real_per_cm": ["4i"]}}, "mechanism": "direct: no adduct of the new group was found to lie on the path", "lowest_path_found": [{"point": "the reactants' complex", "molecules": "Ge₃H₈ + F⁻ + 6 H₂O", "free_energy_at_25_C_kJ_per_mol": {"ωB97M-V": 39.3, "PBE0-D3(BJ)": 35.6, "r²SCAN-D4": 37.1, "LC-ωPBE-D3(BJ)": 39.2, "ωB97M-V in C-PCM": 51.1}, "energy_without_thermal_terms_by_ωB97M-V_kJ_per_mol": -35.5, "centre": "Ge2", "centre's_charge": 0.14, "centre's_neighbours": [{"atoms": "Ge2–H4", "group": "H, which leaves", "length_ang": 1.542, "bond_order": 0.96, "charge": -0.08}, {"atoms": "Ge2–Ge1", "group": "GeH₃", "length_ang": 2.437, "bond_order": 1.0, "charge": 0.26, "angle_from_the_leaving_atom": 110}, {"atoms": "Ge2–Ge3", "group": "GeH₃", "length_ang": 2.435, "bond_order": 1.0, "charge": 0.27, "angle_from_the_leaving_atom": 110}, {"atoms": "Ge2–H15", "group": "H", "length_ang": 1.546, "bond_order": 0.97, "charge": -0.07, "angle_from_the_leaving_atom": 107}], "imaginary_modes_counted_as_real_per_cm": ["33i"]}, {"point": "saddle 1", "what": "Between the two ends of its descents, Ge2–F5 forms, Ge2–H4 breaks and H24 moves from O8 to H4.", "unstable_mode_per_cm": "579i", "that_mode_mostly_changes": ["O8–H24", "Ge2–H4"], "free_energy_at_25_C_kJ_per_mol": {"ωB97M-V": 178.7, "PBE0-D3(BJ)": 167.8, "r²SCAN-D4": 158.0, "LC-ωPBE-D3(BJ)": 184.2, "ωB97M-V in C-PCM": 174.8}, "energy_without_thermal_terms_by_ωB97M-V_kJ_per_mol": 105.5, "centre": "Ge2", "centre's_charge": 0.51, "centre's_neighbours": [{"atoms": "Ge2–H4", "group": "H₂, which leaves", "length_ang": 2.113, "bond_order": 0.2, "charge": -0.23}, {"atoms": "Ge2–Ge1", "group": "GeH₃", "length_ang": 2.434, "bond_order": 0.97, "charge": 0.29, "angle_from_the_leaving_atom": 83}, {"atoms": "Ge2–Ge3", "group": "GeH₃", "length_ang": 2.435, "bond_order": 0.97, "charge": 0.28, "angle_from_the_leaving_atom": 82}, {"atoms": "Ge2–F5", "group": "F", "length_ang": 1.928, "bond_order": 0.43, "charge": -0.64, "hydrogen_bonds_accepted": 1, "angle_from_the_leaving_atom": 177}, {"atoms": "Ge2–H15", "group": "H", "length_ang": 1.527, "bond_order": 0.94, "charge": -0.08, "angle_from_the_leaving_atom": 83}], "other_changing_bonds": [{"atoms": "H4–H24", "length_ang": 0.924, "bond_order": 0.58}, {"atoms": "O8–H24", "length_ang": 1.392, "bond_order": 0.29}]}, {"point": "the products' complex", "molecules": "Ge₃H₈OF⁻ + H₂ + 5 H₂O", "free_energy_at_25_C_kJ_per_mol": {"ωB97M-V": 62.6, "PBE0-D3(BJ)": 72.5, "r²SCAN-D4": 60.6, "LC-ωPBE-D3(BJ)": 69.7, "ωB97M-V in C-PCM": 50.4}, "energy_without_thermal_terms_by_ωB97M-V_kJ_per_mol": 12.3, "centre": "Ge2", "centre's_charge": 0.58, "centre's_neighbours": [{"atoms": "Ge2–H4", "group": "H₂, which leaves", "length_ang": 3.517, "bond_order": 0, "charge": 0.0}, {"atoms": "Ge2–Ge1", "group": "GeH₃", "length_ang": 2.431, "bond_order": 0.96, "charge": 0.26}, {"atoms": "Ge2–Ge3", "group": "GeH₃", "length_ang": 2.433, "bond_order": 0.96, "charge": 0.25}, {"atoms": "Ge2–F5", "group": "F", "length_ang": 2.253, "bond_order": 0.21, "charge": -0.72, "hydrogen_bonds_accepted": 1}, {"atoms": "Ge2–O8", "group": "OH", "length_ang": 1.951, "bond_order": 0.54, "charge": -0.85, "hydrogen_bonds_accepted": 2}, {"atoms": "Ge2–H15", "group": "H", "length_ang": 1.535, "bond_order": 0.94, "charge": -0.09}], "imaginary_modes_counted_as_real_per_cm": ["49i"]}], "barrier": {"at_25_C_kJ_per_mol": {"ωB97M-V": 178.7, "PBE0-D3(BJ)": 167.8, "r²SCAN-D4": 158.0, "LC-ωPBE-D3(BJ)": 184.2, "ωB97M-V in C-PCM": 174.8}, "range_over_the_methods_kJ_per_mol": 26.2, "that_range_as_percent_of_ωB97M-V's_barrier": 15, "by_ωB97M-V_it_runs": "from the separate reactants to saddle 1", "its_parts_by_ωB97M-V_kJ_per_mol": {"energy_in_a_vacuum": 46.0, "the_continuum": 59.6, "zero_point_energy": 5.2, "thermal_enthalpy": -7.1, "minus_T_times_entropy": 75.1}, "the_same_rise_by_the_structures'_B3LYP-D4_kJ_per_mol": 176.1}, "rates": [{"celsius": 25, "barrier_by_ωB97M-V_kJ_per_mol": 178.7, "log10_of_the_rate_per_second_with_1_mol_per_L_of_etchant": {"ωB97M-V": -18.5, "PBE0-D3(BJ)": -16.6, "r²SCAN-D4": -14.9, "LC-ωPBE-D3(BJ)": -19.5, "ωB97M-V in C-PCM": -17.8}, "log10_of_the_dilute_rate_constant_from_the_separate_reactants_by_ωB97M-V_L_per_mol_s": -18.5}, {"celsius": 80, "barrier_by_ωB97M-V_kJ_per_mol": 191.9, "log10_of_the_rate_per_second_with_1_mol_per_L_of_etchant": {"ωB97M-V": -15.5, "PBE0-D3(BJ)": -13.9, "r²SCAN-D4": -12.4, "LC-ωPBE-D3(BJ)": -16.3, "ωB97M-V in C-PCM": -14.9}}], "net_reaction": {"about": "That bond's reaction with the neutral reagent, between separate molecules in the continuum with no explicit water, each at 1 mol/L but for water, which is pure. Against eight measured equilibria, ωB97M-V's net reactions are 28 kJ/mol (109%) too favourable for the four in which HF replaces a borate's OH, and 6 (47%) off on average for the rest. Against the NBS tables (Wagman et al., J. Phys. Chem. Ref. Data 11, Suppl. 2, 1982), ωB97M-V in SMD hydrates a lone HF 14 kJ/mol (43%) too weakly, and a water 4 kJ/mol (16%) too strongly, which by itself makes the side with HF too high.", "smiles": "F + [GeH3][GeH2][GeH3] >> [F][GeH]([GeH3])[GeH3] + [H][H]", "free_energy_at_25_C_kJ_per_mol": {"ωB97M-V": -27.2, "PBE0-D3(BJ)": -18.7, "r²SCAN-D4": -31.8, "LC-ωPBE-D3(BJ)": -21.8, "CCSD(T)": -19.0, "ωB97M-V in C-PCM": -24.4}, "energy_without_thermal_terms_by_ωB97M-V_kJ_per_mol": -21.5}, "starts_in_the_search": 10285, "series": ["Ge–H, with H or GeH₃ on the centre, in which what changes is the number of GeH₃ groups on the centre", "MH–H with two M′H₃ groups, in which what changes is the elements M and M′", "GeH(GeH₃)₂–H with each etchant"], "structures_ang": {"the separate cluster": ["Ge 0.078 -1.775 1.013", "Ge -0.942 0.286 0.205", "Ge 0.616 1.564 -1.163", "H 1.325 -1.458 1.865", "H -0.905 -2.591 1.881", "H 0.518 -2.656 -0.175", "H -2.202 -0.053 -0.624", "H -1.400 1.145 1.406", "H -0.028 2.865 -1.689", "H 1.074 0.728 -2.376", "H 1.867 1.945 -0.344"], "the reactants' complex": ["Ge 1.170 2.518 -0.817", "Ge -0.522 1.366 -2.140", "Ge -2.764 1.988 -1.423", "H -0.331 -0.161 -2.028", "F 1.472 -0.797 1.824", "O -0.964 0.065 1.494", "O 0.631 -3.326 2.118", "O 2.929 1.249 2.572", "O -2.245 -1.657 -0.182", "O -0.040 -3.305 -0.666", "O 2.036 -1.424 -0.653", "H 1.283 3.992 -1.263", "H 2.558 1.861 -0.965", "H 0.791 2.507 0.679", "H -0.339 1.741 -3.629", "H -3.838 1.093 -2.078", "H -3.056 3.452 -1.817", "H -2.903 1.871 0.108", "H -0.021 -0.230 1.617", "H -2.911 -2.104 0.360", "H 0.357 -3.476 1.188", "H 0.968 -2.399 2.098", "H 2.379 0.470 2.293", "H 2.602 1.977 2.023", "H 1.853 -1.133 0.281", "H -1.806 -1.013 0.433", "H -0.849 -2.755 -0.547", "H 0.687 -2.649 -0.769", "H -0.907 0.945 1.091", "H 1.782 -0.668 -1.203"], "saddle 1": ["Ge -2.068 -0.695 2.578", "Ge 0.042 -0.389 1.403", "Ge 1.953 0.593 2.548", "H -0.594 1.624 1.330", "F 0.640 -2.222 1.366", "O -0.578 -1.334 -2.843", "O 2.796 0.078 -1.415", "O -1.136 2.115 -0.868", "O -2.600 -0.008 -1.452", "O 1.513 -2.413 -1.249", "O 0.648 1.228 -2.645", "H -2.157 0.299 3.752", "H -3.255 -0.436 1.626", "H -2.182 -2.131 3.130", "H -0.001 -0.277 -0.119", "H 2.865 -0.509 3.125", "H 1.472 1.497 3.700", "H 2.776 1.449 1.563", "H -1.303 -0.978 -2.278", "H 0.065 -1.758 -2.230", "H 2.886 0.443 -0.521", "H 2.036 0.576 -1.817", "H -1.537 2.998 -0.880", "H -0.812 1.838 0.458", "H -2.852 -0.388 -0.597", "H -2.099 0.835 -1.217", "H 1.210 -2.461 -0.318", "H 2.030 -1.574 -1.285", "H 0.009 1.640 -1.991", "H 0.236 0.361 -2.853"], "the products' complex": ["Ge 1.983 1.320 2.239", "Ge 0.437 0.124 0.793", "Ge -1.503 -0.932 1.812", "H -1.020 2.599 2.823", "F 1.476 -1.704 1.602", "O 0.514 0.999 -3.914", "O 0.962 -3.328 -0.317", "O -0.448 1.609 -0.111", "O -1.527 0.290 -2.247", "O -1.287 -2.427 -1.624", "O 1.298 2.799 -1.845", "H 3.449 1.000 1.871", "H 1.794 2.852 2.142", "H 1.770 0.911 3.712", "H 0.993 -0.403 -0.538", "H -2.811 -0.192 1.444", "H -1.364 -0.897 3.350", "H -1.660 -2.409 1.394", "H -0.236 0.677 -3.346", "H 1.128 0.251 -3.962", "H 1.177 -2.730 0.463", "H 0.788 -4.199 0.069", "H -0.982 2.139 0.501", "H -1.596 2.162 3.061", "H -1.232 0.804 -1.453", "H -1.415 -0.655 -1.995", "H -0.475 -2.730 -1.141", "H -2.010 -2.600 -1.002", "H 0.675 2.446 -1.162", "H 1.123 2.224 -2.620"]}, "run_times": ["search by a learned potential (OrbMol-v2) plus a model of solvation (30 atoms): 706 s on 32 vCPUs (AMD EPYC).", "convergence of saddles, with the descents to their ends, by B3LYP-D4 in C-PCM water, in PySCF (30 atoms): 1,586 s on 16 vCPUs (AMD EPYC).", "relaxation of the lowest candidates by B3LYP-D4 in C-PCM water, in PySCF, 2 runs (30 atoms): 594 to 695 s each on 16 vCPUs (AMD EPYC, Intel Xeon).", "vibrations by B3LYP-D4 in C-PCM water, in PySCF, 3 runs (30 atoms): 888 to 963 s each on 32 vCPUs (AMD EPYC).", "search by a learned potential (OrbMol-v2) plus a model of solvation, 3 runs (11 to 19 atoms): 69 to 645 s each on 16 vCPUs (AMD EPYC).", "relaxation of the lowest candidates by B3LYP-D4 in C-PCM water, in PySCF, 5 runs (2 to 19 atoms): 12 to 289 s each on 4 vCPUs (AMD EPYC).", "vibrations by B3LYP-D4 in C-PCM water, in PySCF, 4 runs (2 to 11 atoms): 4 to 311 s each on 4 vCPUs (AMD EPYC).", "vibrations by B3LYP-D4 in C-PCM water, in PySCF (19 atoms): 385 s on 16 vCPUs (AMD EPYC).", "search by a learned potential (OrbMol-v2) plus a model of solvation, 2 runs (2 atoms): 11 to 13 s each on 4 vCPUs (AMD EPYC).", "def2-TZVPD single points in PySCF, in four functionals in SMD water, and in ωB97M-V also in C-PCM and a vacuum, 3 runs (30 atoms): 841 to 1,205 s each on 8 vCPUs (AMD EPYC).", "def2-TZVPD single points in PySCF, in four functionals in SMD water, and in ωB97M-V also in C-PCM and a vacuum, 5 runs (2 to 19 atoms): 5 to 246 s each on 4 vCPUs (AMD EPYC, Intel Xeon)."]}